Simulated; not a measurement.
{"formula": "Th3AmO8", "space_group": "R-3m", "property": "electric field gradients and quadrupole couplings", "method": {"name": "r²SCAN", "program": "dft", "known_error": "In our tests on 74 crystals, none a known magnet or with a U, 83 quadrupole couplings lay typically 10% from the measured ones, but small ones can be far off, and in four salts with nearly degenerate d orbitals Fe's Mössbauer splittings were mostly 1.6 to 3 times too large."}, "notes": ["The gradients are for atoms at rest. Vzz is the tensor's principal value of largest size. A coupling is the size of eQVzz/h, for the isotope's tabulated quadrupole moment Q (Stone, IAEA, INDC(NDS)-0833, 2021). A site's number counts its element's sites in the structure's order.", "Spin–orbit coupling is left out, which can move the gradients at and beside Th and Am. In our tests it moved some heavy elements' by next to nothing, and Bi's in Bi₂Se₃ by over half.", "We haven't compared a gradient at Th1 and Th2 with measurement, so the known error doesn't cover it.", "The gradients are those of the magnetic state, whose order, uneven filling of the orbitals or slight distortion can give a site a gradient or an asymmetry that the structure's symmetry forbids. Where it makes a site's atoms differ, the largest is given. An NQR line leaves out the hyperfine field of that order, which would split it.", "The remaining notes are on the crystal's structure and ground state.", "Nearly all the compounds of Am from which the hull is built are copies of like elements' compounds, so a missing competing phase is likelier than usual.", "A partly filled 5f shell has several states in r²SCAN, and a calculation can end in one that is up to 0.1 eV per atom above the lowest, with another gap and another ranking of the magnetic orders. In our tests against measurement, r²SCAN bound trivalent americium too weakly, by about 0.8 eV for each Am atom, and tetravalent by 0.4. So it can make americium divalent where it really isn't.", "r²SCAN puts the filled 5f levels of americium too high and the empty ones too low, so the real gap may be much wider than r²SCAN's, as it was by 1.5 to 2 eV in our tests of three dioxides.", "r²SCAN can choose the wrong magnetic order, or give one to a crystal that really has none."], "caution": "Some of these results are doubtful; see the notes after them.", "values": {"sites": {"Th1": {"Vzz_1e21_V_per_m2": 3.87, "asymmetry": 0.02, "isotope": "229Th", "quadrupole_coupling_size_MHz": 291, "highest_NQR_line_MHz": 87.3}, "Th2": {"Vzz_1e21_V_per_m2": -4.41, "asymmetry": 0.02, "isotope": "229Th", "quadrupole_coupling_size_MHz": 332, "highest_NQR_line_MHz": 99.5}, "Am": {"Vzz_1e21_V_per_m2": null}, "O1": {"Vzz_1e21_V_per_m2": -0.01, "asymmetry": 0.93, "Vzz_axis": "along c (towards a neighbouring Th)", "isotope": "17O", "quadrupole_coupling_size_MHz": 0.0064, "highest_NQR_line_MHz": 0.0017}, "O2": {"Vzz_1e21_V_per_m2": -0.38, "asymmetry": 0.62, "Vzz_axis": "towards a neighbouring Th", "isotope": "17O", "quadrupole_coupling_size_MHz": 0.237, "highest_NQR_line_MHz": 0.067}, "O3": {"Vzz_1e21_V_per_m2": 0.055, "asymmetry": 0.11, "Vzz_axis": "along c (towards a neighbouring Th)", "isotope": "17O", "quadrupole_coupling_size_MHz": 0.034, "highest_NQR_line_MHz": 0.01}, "O4": {"Vzz_1e21_V_per_m2": 2.41, "asymmetry": 0.01, "Vzz_axis": "along c (towards a neighbouring Am)", "isotope": "17O", "quadrupole_coupling_size_MHz": 1.49, "highest_NQR_line_MHz": 0.447}}}, "structure": {"cell": {"a": 3.945, "c": 38.091}, "sites": [["Th", "3a", 0, 0, 0], ["Th", "6c", 0, 0, 0.2479], ["Am", "3b", 0, 0, 0.5], ["O", "6c", 0, 0, 0.0641], ["O", "6c", 0, 0, 0.1857], ["O", "6c", 0, 0, 0.312], ["O", "6c", 0, 0, 0.4402]], "relaxed_in": "r²SCAN", "starting_structure": "a guess, made by putting other elements into another crystal's structure, with its cell estimated from like compounds, by learned potentials and a fit to DFT's volumes"}, "ground_state": {"method": "r²SCAN", "program": "dft", "energy_above_hull_meV_per_atom": 21, "magnetic_order": "antiferromagnetic"}, "notes_on_the_results": {"notes": ["In 10²¹ V/m², Vzz comes out as −10.5 (asymmetry 0.04) at Am. That isn't given as a value, since the f shell may be partly filled, and this calculation can't be relied on for which of its orbitals are filled.", "By Löwdin's projections, O2's p orbital along the axis of Vzz holds 1.61 electrons, and the two across it 1.62 each on average; O3's p orbital along the axis of Vzz holds 1.63 electrons, and the two across it 1.63 each on average; O4's p orbital along the axis of Vzz holds 1.58 electrons, and the two across it 1.63 each on average. These counts move charge from anions to cations, so they compare only between sites with like neighbours, and to about 0.03 electron. In our tests an imbalance of under 0.2 electron followed the gradient poorly.", "Where the asymmetry is near 1, Vzz's sign and axis say little.", "The remaining notes are on the crystal's structure and ground state.", "The ground state's moments on americium are the spins alone, without the orbital moments that spin–orbit coupling brings. The real moments on americium, and their order, may be quite different, or they may vanish.", "Against the structure on which the magnetic orders were first compared, the lowest one's relaxation strains the crystal by up to 1.5% and shifts atoms by up to 0.04 Å."]}, "run_times": {"this_property": ["r²SCAN single point with electric field gradients (24 atoms, 120 k-points, spin-polarised): 43 s on 16 vCPUs (Intel Xeon).", "r²SCAN single point (24 atoms, 120 k-points, spin-polarised): 67 s on 16 vCPUs (Intel Xeon).", "Together these used 29 vCPU-minutes."]}}